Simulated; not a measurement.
{"formula": "Tl2SbOF5", "space_group": "I4mm", "property": "band gap", "method": {"name": "HSE06, without phonons or spin–orbit coupling, but for the values that name the coupling", "program": "dft", "known_error": "In our tests on ten halides of Tl or Pb, HSE06 without spin–orbit coupling missed the measured gap by 0.3 eV on average, either way."}, "notes": ["The change that spin–orbit coupling makes to the gap is from HSE06 made self-consistent with it.", "In our tests on five halides of Tl or Pb, HSE06's gap with the coupling was 0.4 to 1.0 eV narrower than the measured one.", "Coordinates of k are in the reciprocal axes of the conventional cell."], "values": {"band_gap_eV": 4.24, "gap_type": "direct", "valence_top_at": "zone-boundary point k = (0.5, 0.5, 0)", "conduction_bottom_at": "zone-boundary point k = (0.5, 0.5, 0)", "least_direct_gap_eV": 4.24, "band_gap_with_spin_orbit_eV": 4.09, "least_direct_gap_with_spin_orbit_eV": 4.09}, "structure": {"cell": {"a": 5.787, "c": 9.482}, "sites": [["Tl", "4b", 0, 0.5, 0], ["Sb", "2a", 0, 0, 0.2429], ["O", "2a", 0, 0, 0.0478], ["F", "2a", 0, 0, 0.4503], ["F", "8c", 0.2348, 0.2348, 0.2687]], "relaxed_in": "r²SCAN+rVV10", "starting_structure": "a calculated one from the Alexandria database"}, "ground_state": {"method": "r²SCAN+rVV10", "program": "dft", "energy_above_hull_meV_per_atom": 51, "band_gap_eV": 3.39, "band_gap_with_spin_orbit_eV": 3.25, "magnetic_order": "none"}, "run_times": {"this_property": ["HSE06 single point with band energies, 2 runs (9 atoms): 8 s (3×3×3 k-mesh, bands at 1 k-point) and 18 s (32 k-points, bands at 2 k-points) on 16 vCPUs (Intel Xeon).", "HSE06+SOC single point with band energies (9 atoms, 3×3×3 k-mesh, bands at 1 k-point): 50 s on 16 vCPUs (Intel Xeon).", "Together these used 20 vCPU-minutes."]}}